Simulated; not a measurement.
{"formula": "K3LiPa2Se6", "space_group": "C2/m", "property": "band gap", "method": {"name": "HSE06, without phonons or spin–orbit coupling", "program": "dft", "known_error": "We have no test on such magnets, and in our tests on four magnetic dioxides of actinides HSE06 missed the measured gap by 0.3 eV on average."}, "notes": ["Spin–orbit coupling, which is left out, splits a partly filled f shell, and may change this gap markedly.", "Coordinates of k are in the reciprocal axes of the conventional cell.", "The remaining notes are on the crystal's structure and ground state.", "Few compounds of Pa have been made, so a missing competing phase is likelier than usual.", "A partly filled 5f shell has several states in r²SCAN, and a calculation can end in one that is up to 0.1 eV per atom above the lowest, with another gap and another ranking of the magnetic orders.", "r²SCAN puts the filled 5f levels of protactinium too high and the empty ones too low, so the real gap may be much wider than r²SCAN's.", "r²SCAN+rVV10 can choose the wrong magnetic order, or give one to a crystal that really has none."], "caution": "The crystal's structure or ground state is in some doubt; see the notes after the results.", "values": {"band_gap_eV": 2.36, "gap_type": "direct", "valence_top_at": "zone-boundary point k = (0, 1, 0)", "conduction_bottom_at": "zone-boundary point k = (0, 1, 0)", "least_direct_gap_eV": 2.36, "band_gap_with_spin_orbit_eV": null}, "structure": {"cell": {"a": 7.335, "b": 12.708, "c": 7.897, "beta": 107.92}, "sites": [["K", "2a", 0, 0, 0], ["K", "4g", 0, 0.3389, 0], ["Li", "2d", 0, 0.5, 0.5], ["Pa", "4h", 0, 0.1672, 0.5], ["Se", "4i", 0.2268, 0, 0.7062], ["Se", "8j", 0.2414, 0.3283, 0.7092]], "relaxed_in": "r²SCAN+rVV10", "starting_structure": "a calculated one from the Alexandria database"}, "ground_state": {"method": "r²SCAN+rVV10", "program": "dft", "energy_above_hull_meV_per_atom": 1, "band_gap_eV": 0.9, "band_gap_with_spin_orbit_eV": 0.7, "magnetic_order": "antiferromagnetic"}, "notes_on_the_results": {"notes": ["HSE06 with spin–orbit coupling isn't set up here for magnets. The change that the coupling makes in r²SCAN+rVV10 would leave a gap of 2.16 eV, but what it does to this partly filled shell there needn't hold in HSE06.", "The remaining notes are on the crystal's structure and ground state.", "The ground state's moments on protactinium are the spins alone, without the orbital moments that spin–orbit coupling brings. The real moments on protactinium, and their order, may be quite different, or they may vanish."]}, "run_times": {"this_property": ["HSE06 single point with band energies, 2 runs (12 atoms, 3×3×3 k-mesh, bands at 6 k-points, spin-polarised): 4.5 to 7.9 min each on 16 vCPUs (Intel Xeon).", "PBEsol+U single point, 2 runs (12 atoms, 8 k-points, spin-polarised): 34 s to 2.5 min each on 4 vCPUs (Intel Xeon).", "PBEsol+U search for the lowest filling of the orbitals (12 atoms, 8 k-points, spin-polarised, light settings): 2.8 min on 4 vCPUs (Intel Xeon).", "Together these used 3.7 vCPU-hours."]}}